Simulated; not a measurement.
{"formula": "Ba2RhAg", "space_group": "P2_1/m", "property": "relaxed structure and formation energy", "method": {"name": "r²SCAN", "program": "dft", "known_error": "On alloys and other crystals with few anions or none in our tests, it missed measured formation enthalpies by 0.05 eV per atom and volumes by 1.5% on average. Its competing phases and elements may have used any of our builds. Put on one zero, their energies agreed within 0.13 meV per atom in nine of ten, but about one magnetic run in fifty ended in another state."}, "notes": ["A learned potential took the relaxation's first steps, and DFT finished it. No distortion of lower symmetry was looked for, except any that an order of spins or orbitals brings, so the crystal may be unstable against one.", "The hull is built from a list of measured and predicted phases of these elements, in the same method. Most of those were relaxed by a learned potential and then loosely by DFT, which in a few left the potential's cell as it was.", "In our tests the cohesive energies of 22 transition metals missed by 0.4 eV per atom on average, and a compound carries its elements' errors in proportion.", "The states at the Fermi level are averaged over about 0.1 eV.", "A label such as Ba1 counts that element's sites, in the structure's order.", "The formation energy is relative to bcc Ba, fcc Rh and fcc Ag."], "values": {"formation_energy_eV_per_atom": -0.225, "energy_above_hull_meV_per_atom": 23, "cohesive_energy_eV_per_atom": 3.32, "band_gap_eV": 0.0, "states_at_fermi_level_per_eV_per_atom": 0.19, "unenhanced_sommerfeld_coefficient_mJ_per_K2_per_mol_of_atoms": 0.46, "density_g_per_cm3": 6.4, "volume_Å3_per_atom": 31.5, "magnetic_order": "none", "dimensions_of_bonding": 3, "is_polar": false, "nearest_neighbours_Å": {"Rh–Ag": 2.8, "Ba–Rh": 3.22}, "neighbours": {"Ba1": "4 Rh (2 at 3.24, 1 at 3.48 and 1 at 3.66 Å), 3 Ag (1 at 3.31 and 2 at 3.41 Å) and 7 Ba (2 at 4.07, 2 at 4.12 and 3 at 4.21 Å)", "Ba2": "3 Rh (2 at 3.22 and 1 at 3.42 Å) and 4 Ag (1 at 3.31, 2 at 3.41 and 1 at 3.61 Å)", "Rh": "2 Ag at 2.80 Å (108° apart) and 7 Ba at 3.22 to 3.66 Å", "Ag": "2 Rh at 2.80 Å (108° apart) and 7 Ba (2 at 3.31, 4 at 3.41 and 1 at 3.61 Å)"}, "lowest_mixture_of_other_formulas": [{"formula": "BaAg2", "space_group": "P6/mmm", "share_of_atoms": 0.375, "formation_energy_eV_per_atom": -0.291, "structure_is_from": "the Materials Project"}, {"formula": "BaRh", "space_group": "R-3m", "share_of_atoms": 0.375, "formation_energy_eV_per_atom": -0.223, "structure_is_from": "Alexandria"}, {"formula": "Ba3Rh", "space_group": "C2/m", "share_of_atoms": 0.25, "formation_energy_eV_per_atom": -0.224, "structure_is_by_analogy": true}], "energy_above_that_mixture_meV_per_atom": 23}, "structure": {"cell": {"a": 6.567, "b": 4.538, "c": 9.033, "beta": 110.61}, "sites": [["Ba", "2e", 0.2219, 0.25, 0.4467], ["Ba", "2e", 0.2285, 0.25, 0.9146], ["Rh", "2e", 0.626, 0.25, 0.281], ["Ag", "2e", 0.6415, 0.25, 0.7844]], "relaxed_in": "r²SCAN", "before_relaxation": {"source": "a calculated one from the Alexandria database", "space_group": "P2_1/m", "cell": {"a": 6.547, "b": 4.641, "c": 9.133, "beta": 110.94}, "sites": [["Ba", "2e", 0.2174, 0.25, 0.4426], ["Ba", "2e", 0.2278, 0.25, 0.9181], ["Rh", "2e", 0.6248, 0.25, 0.2799], ["Ag", "2e", 0.6404, 0.25, 0.7832]]}}, "notes_on_the_results": {"notes": ["The BaAg₂ in the mixture lies 7 meV per atom below a measured form, which is in space group Imma (COD 2009180).", "Another structure of this formula, one built by analogy with a form of Mg₂RhAg, in space group Fm-3m, lies 98 meV per atom above the crystal.", "No lower state came from starting with parallel spins.", "It has no gap, as the valence and conduction bands overlap, by at least 0.30 eV."]}, "run_times": {"relaxation_and_ground_state": ["The learned potential PET-MAD, first guess at the structure, which DFT may not use (8 atoms): 15 s on 4 vCPUs (AMD EPYC).", "r²SCAN single point, 4 runs (8 atoms): from 13 s (120 k-points, light settings) to 24 s (120 k-points, spin-polarised, light settings) on 4 vCPUs (AMD EPYC), summing to 77 s.", "r²SCAN single point (8 atoms, 336 k-points): 11 s on 16 vCPUs (AMD EPYC).", "r²SCAN relaxation (8 atoms, 144 k-points, 5 steps): 13 s on 16 vCPUs (AMD EPYC).", "r²SCAN single point with band energies, 3 runs (8 atoms, 200 k-points): from 10 s (bands at 41 k-points) to 13 s (bands at 71 k-points) on 16 vCPUs (AMD EPYC), summing to 35 s.", "Together these used 22 vCPU-minutes."]}}